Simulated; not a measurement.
{"formula": "PtIn6Si2O9", "space_group": "Fm-3m", "property": "Seebeck coefficient against doping and temperature", "of": {"carriers": "electrons"}, "method": {"name": "Boltzmann equation at a constant relaxation time, on HSE06's bands with spin–orbit coupling, as our own script fitted them to its levels and r²SCAN's", "program": "The DFT code and BoltzTraP2 26.3.1", "known_error": "In our only tests with gaps over 1 eV in r²SCAN, on three oxides and TiCoSb, whose gaps reach 2.2 eV, it fell short of all 14 measured coefficients, typically by a third."}, "notes": ["BoltzTraP2 interpolated the bands from 57 k-points that symmetry leaves distinct, and misses further points near the edges by about 1 meV.", "Each mass is that of one parabolic band with as many electrons and the same conductivity or Seebeck coefficient.", "While one sign of carrier conducts, the coefficient depends on how the relaxation time changes with energy, and not on its length. The second set of values has scattering in proportion to the density of states, which in doped crystals missed measurements by more, nearly always falling short, and sometimes had the wrong sign.", "The highest power factor is sought among the dopings of 10¹⁷ to 10²¹ per cm³ that give the coefficient the carriers' own sign, and leave the Fermi level within 0.5 eV of the gap.", "Doping only moves the Fermi level in the static crystal's bands, which is crude at 10²¹ per cm³. Phonon drag and polarons are left out, and whether the crystal can be so doped or so heated isn't calculated.", "The remaining notes are on the crystal's structure and ground state.", "The gap of an oxide of Zn, Cd, In or tetravalent Sn in r²SCAN is often half the real one."], "structure": {"cell": {"a": 9.959}, "sites": [["Pt", "4a", 0, 0, 0], ["In", "24e", 0.2607, 0, 0], ["Si", "8c", 0.25, 0.25, 0.25], ["O", "4b", 0.5, 0.5, 0.5], ["O", "32f", 0.3451, 0.3451, 0.3451]], "relaxed_in": "r²SCAN", "starting_structure": "a guess, made by putting other elements into another crystal's structure, and relaxing or resizing it with learned potentials"}, "values": {"net_doping_per_cm3": [1e+18, 1e+19, 1e+20, 1e+21], "seebeck_coefficient_microvolt_per_K": {"300 K": [-467, -272, -106, -27], "600 K": [-559, -362, -177, -53], "900 K": [-614, -416, -225, -76]}, "seebeck_coefficient_with_scattering_by_density_of_states_microvolt_per_K": {"300 K": [-415, -224, -70, -1], "600 K": [-504, -308, -128, -17], "900 K": [-556, -358, -169, -35]}, "conductivity_over_relaxation_time_1e18_per_ohm_m_s": {"300 K": [0.072, 0.72, 6.9, 52], "600 K": [0.068, 0.68, 6.6, 50], "900 K": [0.064, 0.63, 6.2, 48]}, "fermi_level_above_the_conduction_band_bottom_eV": {"300 K": [-0.08, -0.01, 0.09, 0.37], "600 K": [-0.21, -0.08, 0.06, 0.36], "900 K": [-0.36, -0.18, 0.02, 0.35]}, "conductivity_mass_in_electron_masses": {"300 K": [0.39, 0.39, 0.41, 0.54], "600 K": [0.41, 0.41, 0.43, 0.56], "900 K": [0.44, 0.44, 0.46, 0.58]}, "seebeck_mass_in_electron_masses": {"300 K": [0.81, 0.81, 0.83, 0.91], "600 K": [0.83, 0.83, 0.84, 0.9], "900 K": [0.85, 0.85, 0.86, 0.87]}, "highest_power_factor_over_relaxation_time_1e10_W_per_m_K2_s": {"300 K": 7.9, "600 K": 21, "900 K": 37}, "doping_at_that_power_factor_per_cm3": {"300 K": 6e+19, "600 K": 2e+20, "900 K": 3e+20}, "seebeck_coefficient_at_that_power_factor_microvolt_per_K": {"300 K": -136, "600 K": -135, "900 K": -147}, "gap_of_these_bands_eV": 2.65}, "ground_state": {"method": "r²SCAN", "program": "dft", "energy_above_hull_meV_per_atom": 0, "magnetic_order": "none"}, "notes_on_the_results": {"notes": ["The bands are r²SCAN's, corrected by a fit to HSE06's own levels at 33 k-points. Near the edges the fit misses a point that is left out of it by about 1 meV, on average.", "The bands have a gap of 2.65 eV, against a gap of 2.16 eV in r²SCAN with spin–orbit coupling.", "Within 0.3 eV of their bottom, the conduction bands have minima at X (3 valleys). Valleys with a barrier of under 15 meV between them count as one."]}, "run_times": {"this_property": ["r²SCAN+SOC single point with band energies, 4 runs (18 atoms, 4×4×4 k-mesh): from 9 s (bands at 3 k-points) to 29 s (bands at 57 k-points) on 16 vCPUs (AMD EPYC), summing to 68 s.", "Gaussian-process model of a hybrid's correction to the bands, 3 runs: 1 to 2 s each on 4 vCPUs, summing to 4 s.", "HSE06+SOC single point with band energies, 2 runs (18 atoms, 16 k-points, light settings): 88 s (bands at 12 k-points) and 2.1 min (bands at 18 k-points) on 16 vCPUs (AMD EPYC).", "BoltzTraP2, band interpolation and Boltzmann transport (18 atoms, 6 bands, 57 irreducible k-points): 5 s on 4 vCPUs (Intel Xeon).", "BoltzTraP2, band interpolation and search for valleys (18 atoms, 6 bands, 57 irreducible k-points): 2 s on 4 vCPUs (Intel Xeon).", "Together these used 76 vCPU-minutes."]}}